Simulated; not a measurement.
{"formula": "CaLaO2(O2)", "space_group": "Cm", "property": "lattice thermal conductivity", "of": {"temperature_K": 600}, "method": {"name": "the phonons' Boltzmann equation with three-phonon, four-phonon and isotope scattering but none by spins, and wave-like tunnelling between branches, on forces from r²SCAN", "program": "The DFT code, phono3py 4.13 and FourPhonon 1.3, with our own scripts for the force constants", "known_error": "In our tests near 300 K, some in PBEsol, crystals that were too anharmonic for this method or had imaginary modes came out at 0.3 to 4 times the measured value."}, "notes": ["The crystal is taken as perfectly ordered, and any mixing of its elements on one kind of site, as in a solid solution, would usually lower the conductivity, and greatly if their masses differ widely.", "The forces are those of the ferromagnetic state that was calculated, at 0 K. Heat that the spins carry is left out, and so is their scattering of phonons. That scattering would lower the lattice's part, above all where the spins are disordered. In our test at 300 K, MnF₂, MnO and MnTe, and NiO and Fe₂O₃ with a U, came out at 0.7 to 1.4 times their measured conductivities, but Cr₂O₃ at 3.4 times.", "An element's sites are numbered in the order in which the structure lists them.", "Wavevectors q are in the reciprocal axes of the conventional cell.", "The remaining notes are on the crystal's structure and ground state.", "Where the moments lie on non-metals, the gap in r²SCAN can be far narrower than a hybrid functional's.", "r²SCAN can choose the wrong magnetic order, or give one to a crystal that really has none."], "caution": "Some of these results are doubtful; see the notes after them.", "structure": {"cell": {"a": 6.742, "b": 4.083, "c": 6.808, "beta": 99.55}, "sites": [["Ca", "2a", 0, 0, 0], ["La", "2a", 0.4094, 0, 0.4106], ["O", "2a", 0.0583, 0, 0.3538], ["O", "2a", 0.3554, 0, 0.0703], ["O", "2a", 0.6541, 0, 0.7702], ["O", "2a", 0.7945, 0, 0.6524]], "relaxed_in": "r²SCAN", "starting_structure": "a calculated one from the Alexandria database"}, "values": {"conductivity_W_per_m_K": null}, "ground_state": {"method": "r²SCAN", "program": "dft", "energy_above_hull_meV_per_atom": 113, "magnetic_order": "ferromagnetic", "kind_of_order_is_decided_in_this_method": false}, "notes_on_the_results": {"notes": ["The conductivity isn't settled, since the calculation gives its phonons a mean width of 33.9% of their frequencies, counting none as over 100%, which is too wide for the method, whose limit is 8%. That width may be the method's error, since the crystal has stiff bonds, with phonons up to 1132 cm⁻¹, and where such bonds swing, as in a molecular ion, this method can overstate four-phonon scattering. Without four-phonon scattering, whose calculated rates are unsure once they are so high, the mean width would be 6.4%. The fitted force constants give no imaginary phonon.", "The solution itself came to 1.21 W/(m K), as a mean over directions. That and the figures below may be far off, and count as no values. In our tests, crystals that were too anharmonic mostly came out at 0.4 to 0.9 times their measured conductivities, but CuI at 4 times. The force constants were fitted to the forces in 240 randomly displaced supercells, without the long-range forces of Born charges, for which the crystal's gap in r²SCAN is too narrow.", "By direction, the solution came to 1.53 W/(m K) along a, 1.19 along b and 0.99 along c, and its principal values are 0.87, 1.19 and 1.58. The lowest lies 14° from the normal to a and b.", "The heat capacity is 2.54 MJ/(m³ K). In displacements as large as classical thermal motion's, the cubic forces are 30% of the harmonic ones. The strongest bonds set that figure, which says little of a loosely held atom. Over all the modes, most of which carry little heat, the phonons' widths are on average 33.9% of their frequencies, and would be 6.4% without four-phonon scattering. Four-phonon collisions make 36% of the scattering of those that carry the heat.", "Half of the heat is carried by phonons below 54 cm⁻¹, and nine tenths below 293, in a spectrum that reaches 1132 and whose widest gap runs from 534 to 1071. Half is carried by free paths of over 4.4 nm, in modes that hold 1.0% of the heat capacity. Half is carried by phonons that are faster than 2.6 km/s, and half by those that live longer than 1.5 ps. These medians follow whichever modes still carry the heat, so more scattering can raise them.", "By frequency, in steps of 50 cm⁻¹ from zero, the shares of the heat are 47, 33, 4, 4, 1, 2, 2 and 3%, with 4% above 400. By branch, counted from the lowest at each wavevector, the first 6 carry 23, 30, 28, 1, 2 and 2%, and the other 12 together 14%.", "These are the 8 modes with the largest shares of the heat on this mesh of 2,106 wavevectors, each with its number of equivalent wavevectors, its frequency, speed and lifetime, and their joint share: branch 3 at q = (1/9, 1/13, 0), ×4, 45 cm⁻¹, 5.2 km/s, 5.4 ps, 2.9%; branch 3 at q = (1/9, 0, 0), ×2, 31 cm⁻¹, 5.6 km/s, 8.0 ps, 2.6%; branch 2 at q = (1/9, 0, 0), ×2, 13 cm⁻¹, 2.3 km/s, 45 ps, 2.5%; branch 3 at q = (0, 1/13, 0), ×2, 35 cm⁻¹, 5.3 km/s, 6.1 ps, 2.2%; branch 3 at q = (0, 1/13, 1/9), ×4, 40 cm⁻¹, 4.8 km/s, 4.1 ps, 1.9%; branch 2 at q = (0, 1/13, 0), ×2, 14 cm⁻¹, 2.2 km/s, 27 ps, 1.8%; branch 3 at q = (0, 0, 1/9), ×2, 26 cm⁻¹, 4.9 km/s, 5.8 ps, 1.4%; branch 3 at q = (1/9, 1/13, −1/9), ×4, 44 cm⁻¹, 4.9 km/s, 2.8 ps, 1.2%. The modes nearest Γ also stand for the longer waves that the mesh misses, so their shares, and those of the lowest frequencies, depend on the mesh. The four-phonon rates are sampled at random, so the lifetime and share of a mode that is scattered mostly that way can be far off.", "It would be the same with one isotope of each element, and the same by relaxation times, which treat every collision as resisting the flow. Tunnelling between modes gives 43% of it, or 0.52 W/(m K), which is left out of the shares of the heat above. Our own correction for the longest sound waves, which phono3py's mesh samples poorly, gives 6% of the conductivity. In grains of 100 nm, whose walls scatter every phonon, it is 1.14 W/(m K), or 94% as much. That includes 0.52 W/(m K) of tunnelling, which was calculated again with the walls' scattering added to the modes' widths. Of the heat in those grains, tunnelling aside, half is carried below 58 cm⁻¹ and nine tenths below 308, and the lowest three branches carry 80%. With tunnelling, the conductivity within such a grain is 1.44 W/(m K) along a, 1.11 along b and 0.94 along c. Tunnelling isn't calculated again for the mean value with one isotope of each element, but is held at 0.52 W/(m K). No value is given without four-phonon scattering, since it came out over three times as high or unphysical, as can happen where a mode has almost no three-phonon decay on the mesh.", "By the fitted force constants, the lowest optical mode at Γ is 123 cm⁻¹, moving the atoms mostly along b, with 71% of its kinetic energy on O (61% on O3) and 25% on La; and the lowest mode of the waves that double the cell, at q = (0, 0, 1/2), is 38 cm⁻¹, moving the atoms mostly along b, with 69% of its kinetic energy on La, 16% on Ca and 16% on O. Under 40 cm⁻¹ the fit can be off by tens of cm⁻¹, and can hide a weak instability. A mode can be low because its atoms are heavy, so these shares needn't show which atom is held most loosely.", "At 600 K its phonons are strongly damped. Heat then also shifts their frequencies, which is left out, and can change the value by a third or more. The widths and the four-phonon share may be too high, and the conductivity too low, since the crystal has stiff bonds, with phonons up to 1132 cm⁻¹, and where such bonds swing, as in a molecular ion, this method can overstate four-phonon scattering.", "A separate calculation of its harmonic spectrum, by frozen waves, found no imaginary mode at its own wavevectors.", "The remaining notes are on the crystal's structure and ground state.", "The magnetic order is undecided, since the lowest states are too close to rank with confidence.", "The gap depends on the order: in r²SCAN and on the same k-points, another state, with opposed spins and no net moment, has a gap that is 0.18 eV wider."]}, "run_times": {"this_property": ["Drawing of randomly displaced supercells: 1 s on 4 vCPUs (AMD EPYC).", "r²SCAN single point, 248 runs (spin-polarised): from 14 s (18 atoms, 4×4×4 k-mesh) to 70 s (30 atoms, 90 k-points) on 16 vCPUs (AMD EPYC), summing to 2.0 h.", "phono3py and FourPhonon, phonon Boltzmann transport with three-phonon scattering and randomly sampled four-phonon processes, after a fit of force constants to given forces (6 atoms, 2,106 three-phonon q-points): 5.1 min on 16 vCPUs (AMD EPYC).", "Together these used 33 vCPU-hours."]}}